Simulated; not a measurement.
{"material": "amorphous As₃₃Sb₂₆Se₄₁", "nominal_atomic_percent": {"As": 33.0, "Sb": 26.0, "Se": 41.0}, "how_its_cells_were_made": "A learned potential (a NEP) cooled 6 melts of about 100 atoms (starting temperature 1200 K) at 0.7 K/ps, under 0.3 GPa, and another, PET-MAD, annealed them. VASP, in r²SCAN+rVV10 without spin, then relaxed each glass's atoms and volume at 0 K. The melts were cooled under a load, which was chosen to bring six trial glasses near their measured densities. So fast a quench leaves more disorder than a real glass has, and the composition may really crystallise or unmix.", "cell": "Number 2 of 6. One cell's values scatter about the glass's.", "atoms_in_the_cell": {"As": 34, "Sb": 26, "Se": 42}, "structure": {"method": "A learned potential's quench, last relaxed in r²SCAN+rVV10 by our DFT code.", "cubic_cell_side_angstrom": 14.377, "positions_angstrom": {"As": [[5.35, 5.8, 5.32], [12.7, 9.11, 7.22], [5.24, 6.6, 1.36], [3.55, 6.32, 13.97], [2.46, 10.61, 6.27], [9.53, 12.05, 6.64], [13.24, 9.7, 4.88], [11.52, 5.24, 12.1], [0.53, 11.48, 5.01], [3.55, 3.1, 3.92], [5.73, 9.82, 4.98], [14.35, 10.78, 1.53], [14.04, 7.82, 10.83], [11.23, 7.66, 12.77], [2.4, 5.08, 2.87], [7.13, 4.02, 2.63], [2.22, 8.23, 5.68], [7.48, 12.11, 8.04], [13.47, 5.42, 10.58], [7.1, 5.26, 0.52], [0.04, 4.57, 3.3], [13.13, 1.53, 11.74], [7.72, 10.06, 9.5], [5.7, 12.81, 5.55], [8.85, 11.27, 11.38], [14.23, 13.01, 0.45], [8.93, 2.93, 1.27], [4.22, 11.5, 4.01], [0.47, 8.08, 3.93], [13.29, 11.21, 8.43], [11.85, 10.56, 1.89], [9.49, 5.13, 10.76], [9.87, 2.83, 9.97], [5.1, 2.77, 1.95]], "Sb": [[3.78, 6.28, 8.97], [13.93, 2.28, 8.87], [6.98, 0.05, 1.9], [5.05, 11.43, 1.44], [10.7, 2.84, 7.33], [4.03, 0.27, 10.51], [12.23, 4.68, 1.53], [10.16, 6.74, 8.73], [2.14, 13.68, 13.53], [4.23, 7.86, 3.96], [10.51, 13.77, 0.9], [8.65, 7.53, 0.77], [2.92, 3.86, 0.43], [8.88, 13.49, 9.85], [8.04, 10.0, 3.63], [6.7, 7.35, 7.07], [0.53, 7.9, 8.21], [0.05, 2.0, 14.14], [2.36, 9.36, 13.16], [6.34, 3.89, 12.38], [7.06, 3.23, 7.19], [3.2, 0.72, 6.96], [6.43, 11.76, 12.43], [10.74, 6.73, 4.33], [14.19, 2.12, 4.5], [13.13, 12.02, 12.59]], "Se": [[12.44, 5.52, 8.38], [1.97, 1.33, 3.3], [11.82, 8.73, 10.68], [4.01, 13.79, 0.95], [1.6, 10.26, 8.6], [5.02, 6.24, 12.12], [0.56, 0.44, 10.54], [5.3, 0.83, 5.36], [12.57, 1.87, 1.53], [13.77, 12.76, 6.63], [5.53, 10.31, 10.49], [11.07, 11.13, 13.99], [6.31, 5.67, 9.05], [7.55, 2.4, 9.64], [8.78, 1.42, 6.39], [8.16, 7.23, 3.72], [13.94, 6.11, 5.05], [11.87, 7.34, 2.1], [7.72, 12.84, 4.28], [3.85, 13.04, 8.41], [11.38, 12.6, 3.08], [11.6, 14.12, 12.07], [0.78, 3.17, 6.67], [2.65, 11.67, 11.97], [2.95, 9.93, 1.24], [4.51, 8.54, 7.98], [7.73, 1.6, 14.07], [14.24, 9.27, 14.01], [12.12, 0.7, 8.04], [9.39, 9.76, 5.85], [4.2, 2.58, 12.5], [6.57, 14.17, 11.32], [10.76, 11.51, 8.68], [8.21, 12.48, 0.65], [10.84, 4.17, 3.73], [3.51, 5.07, 6.65], [9.32, 1.07, 2.79], [8.9, 5.21, 6.82], [4.08, 2.29, 8.87], [8.88, 7.91, 12.49], [0.24, 4.55, 13.79], [6.28, 8.63, 0.55]]}}, "density": {"method": "The volume that VASP's r²SCAN+rVV10 gave after the learned potential's quench.", "known_error": "It was about 4% under the measured density in 32 chalcogenide glasses and films.", "g_per_cm3": 5.05}, "thermal_conductivity": {"method": "Calculated by the harmonic theory of Allen and Feldman, in r²SCAN+rVV10 without spin, by our plane-wave PAW DFT code. That relaxed the cell's atoms again at its volume, to 0.003 eV/Å, and found its force constants by perturbation theory, at 300 eV and Γ. They were interpolated to 4×4×4 wavevectors, with the long-ranged forces of the Born charges. A mode's diffusivity sums its couplings to the others by the heat flux, and we gave that sum's delta function a Gaussian's standard deviation of 0.38 meV, which is four spacings of the lower half of the modes. The modes have Bose–Einstein statistics, and the structure is frozen at every temperature. Anharmonicity, the long free paths of sound waves, any electrons' heat and a film's interfaces are left out.", "known_error": "It usually reads low, and it failed its check on changes. For about 35 chalcogenide glasses and films at room temperature, it gave a median of about 0.75 of the measured value, and 0.6 to 1.15 for eight in ten. Most bulk selenides read about 0.7, as did Ge₂Sb₂Te₅, the best-measured film, while one laboratory's films and two Te-rich glasses mostly read high. It followed the changes among bulk Ge–Ga–Se glasses, but among like tellurides it did worse than assuming none. Other temperatures are unchecked, and many such glasses soften or crystallise below 600 K.", "at_300_k_w_per_m_k": 0.145, "along_x_y_and_z_at_300_k_w_per_m_k": [0.161, 0.141, 0.134], "by_temperature_w_per_m_k": {"100 K": 0.131, "150 K": 0.139, "200 K": 0.143, "250 K": 0.144, "300 K": 0.145, "400 K": 0.146, "500 K": 0.147, "600 K": 0.147}}, "dielectric_response": {"method": "Perturbation theory in r²SCAN+rVV10 by our DFT code, on one shifted k-point, with the ions' part from the harmonic modes at Γ. One soft mode can dominate that part in a cell.", "known_error": "These weren't checked against measurements, and defect levels in a quenched cell's gap can inflate them. In 99 chalcogenide cells the electronic constant was a median 6% above that of a method in VASP, and the static one 9%. In this cell, the program warned that the k-points may be too few for this response.", "electronic_dielectric_constant": 12.1, "static_dielectric_constant": 25.8, "mean_born_charges_e": {"As": 0.29, "Sb": 2.85, "Se": -2.0}}, "run_times": ["r²SCAN+rVV10 relaxation, perturbation theory with a field and Allen–Feldman sums in our DFT code (102 atoms): 1,572 s on 16 vCPUs (AMD EPYC)."]}